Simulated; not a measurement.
{"molecule": "Zn(SiH3)", "what": "The cross section and rate for the ionisation of (silyl)zinc by electrons, with its polarisability, in the gas", "formula": "H3SiZn", "ligands": {"SiH3": "silyl"}, "about": "Each species is calculated as one molecule in vacuum, in its lowest form found. Molecules are chosen to fill series, and some have never been made.", "series": ["The ions of M(SiH3), in the gas", "The ions of ZnX, in the gas"], "method": {"structure": "The lowest form found of the neutral, a doublet, from starts that the learned potential OrbMol-v2 proposed. It was relaxed in ωB97X-D3(BJ), in PySCF.", "cross_section": "The binary-encounter-Bethe (BEB) model of Kim and Rudd (Phys. Rev. A 50, 3954), a formula with no fitted constant, on the binding and kinetic energies of Hartree–Fock orbitals from PySCF 2.15.1. Those are in def2-TZVP. The level with the largest share (98%) of the orbital that ωB97X-D3(BJ)'s ion lacks is moved to ωB97M-V's vertical ionisation energy, as is any that lies above that, and the others keep Hartree–Fock's energies, which are often too deep. The rates depend strongly on those levels, so they're rougher than the peak. It's the total over all the ions that a collision gives, but leaves out excitation followed by autoionisation. Orbitals of like energies are listed together. Atoms beyond Ne have that basis uncontracted, and SBKJC core potentials, after Huo and Kim (Chem. Phys. Lett. 319, 576). Ionisation from those cores is left out.", "on_G₀W₀'s_levels": "The same sum, on ωB97X-D3(BJ)'s orbitals in that basis, with their binding energies from PySCF's G₀W₀ (density-fitted, by analytic continuation), and with no level moved. Each estimates a band of the photoelectron spectrum, without spin–orbit coupling, though beyond about 20 eV a real band often breaks up into satellites. Levels that DFT puts deeper than 40 eV only keep DFT's energies, and are marked so. A level's make-up is Löwdin's, in the free atoms' orbitals. Each spin has levels of its own, which only roughly stand for the ion's multiplets.", "dipole_and_polarisability": "ωB97M-V without its VV10 term, in PySCF, with all electrons in x2c-TZVPPall and diffuse functions. The polarisability is the electronic part alone, from the dipole in small static fields."}, "checks_against_measurements": ["On 13 measured peak cross sections of main-group molecules (etchants, CO2 and halides of Si, Ga, Ge and Sn), BEB on Hartree–Fock's levels is off by a mean of 1.54 Å² (20.6%), and it misses the limits that were set beforehand (20% in values, 50% in their differences, and 85% of those with the right sign). Its mean signed error is -9.8%, and its largest is 3.71 Å². Its differences between related molecules are 38% off, and 10 of the 11 that are clearly not zero have the right sign. On those 13, BEB on G₀W₀'s levels is off by 22.7%, and misses the limits too. On 7 more (alcohols, oxides of nitrogen and C2H2), which are too few to judge, the two are off by 12.5% and 20.6%, or 16.1% and 19.5% with a rough value for SiMe4.", "The rates, and the cross sections away from the peak, aren't checked.", "On 240 measured photoelectron bands up to 20 eV, of 50 small closed-shell molecules with no metal (matched in order), G₀W₀ is off by a mean of 0.24 eV (1.6%) and at most 1.0 eV, which passes the limit of 3% that was set beforehand. On 58 measured first bands of closed shells, many with heavy atoms, G₀W₀ is off by a mean of 0.15 eV (1.3%) and at most 0.5 eV, which passes the limit of 3% that was set beforehand. Radicals' aren't checked.", "On 16 measured polarisabilities (of hydrides, halides, three metallocenes and OsO4), ωB97M-V is off by a mean of 0.31 Å³ (3.6%), which passes the limit of 6% that was set beforehand, as do its trends. It had no case like this one, so this counts as unchecked."], "vertical_ionisation_energy_eV": {"ωB97M-V": 7.04, "PBE0-D3(BJ)": 7.13, "r²SCAN-D4": 7.28, "B2GP-PLYP-D3(BJ)": 7.04, "CCSD(T)": 7.07}, "Hartree–Fock_orbitals_[binding_eV,kinetic_eV,electrons]": [[7.2, 13.8, 1, "moved to the ionisation energy"], [9.8, 14.2, 1], [11.1, 15.1, 1], [12.9, 14.6, 4], [18.8, 14.5, 1], [19.2, 19.7, 1], [21.7, 299.8, 10], [106.3, 151.1, 6], [158.6, 79.2, 2]], "BEB_cross_section_Å²": {"8 eV": 0.238, "10 eV": 0.735, "12 eV": 1.39, "15 eV": 2.74, "20 eV": 4.63, "30 eV": 6.92, "50 eV": 8.19, "70 eV": 8.14, "100 eV": 7.57, "200 eV": 5.83, "500 eV": 3.52, "1000 eV": 2.21}, "its_peak": {"eV": 57, "Å²": 8.24}, "BEB_rate_coefficient_for_Maxwellian_electrons_m³_per_s": {"kT = 2 eV": {"value": 8.7e-16, "with_the_methods'_highest_and_lowest_ionisation_energies": [7.6e-16, 8.7e-16]}, "kT = 3 eV": {"value": 4.4e-15, "with_the_methods'_highest_and_lowest_ionisation_energies": [4e-15, 4.4e-15]}, "kT = 5 eV": {"value": 2e-14, "with_the_methods'_highest_and_lowest_ionisation_energies": [1.9e-14, 2e-14]}, "kT = 10 eV": {"value": 7.7e-14, "with_the_methods'_highest_and_lowest_ionisation_energies": [7.5e-14, 7.7e-14]}}, "on_G₀W₀'s_levels": {"G₀W₀_levels_[binding_eV,kinetic_eV,electrons,make-up]": [[7.1, 16.5, 1, "43% Zn 4s, 32% Si 3p"], [10.1, 16.0, 1, "46% Zn 4s, 42% Si 3p"], [11.0, 18.1, 1, "49% Zn 4s, 39% Si 3p"], [12.4, 15.4, 4, "58% H 1s, 38% Si 3p"], [16.8, 294.1, 6, "97% Zn 3d"], [17.0, 304.3, 4, "100% Zn 3d"], [17.7, 28.9, 2, "50% Si 3s, 38% H 1s"], [90.4, 150.5, 6, "100% Zn 3p", "DFT's"], [137.7, 78.8, 2, "100% Zn 3s", "DFT's"]], "BEB_cross_section_Å²": {"8 eV": 0.196, "10 eV": 0.629, "12 eV": 1.24, "15 eV": 2.67, "20 eV": 4.73, "30 eV": 7.19, "50 eV": 8.59, "70 eV": 8.61, "100 eV": 8.09, "200 eV": 6.37, "500 eV": 3.93, "1000 eV": 2.49}, "its_peak": {"eV": 59, "Å²": 8.68}, "BEB_rate_coefficient_for_Maxwellian_electrons_m³_per_s": {"kT = 2 eV": 7.9e-16, "kT = 3 eV": 4.2e-15, "kT = 5 eV": 2e-14, "kT = 10 eV": 7.9e-14}, "agreement": "Its first level, at 7.12 eV, is 1% above ωB97M-V's vertical ionisation energy. Its peak is 5% above that on Hartree–Fock's levels, and its rate at kT = 3 eV is 6% below theirs."}, "in_ωB97M-V": {"dipole_moment_D": 0.66, "mean_polarisability_Å³": 11.4}, "atoms_in_ωB97X-D3(BJ)_Å": "Zn 0.000 0.000 0.000; Si 0.339 1.095 -2.206; H -0.778 2.029 -2.519; H 1.605 1.879 -2.228; H 0.410 0.089 -3.300", "run_times": ["ωB97X-D3(BJ) relaxations of a neutral species, with its vibrations, and its single points in four functionals and with spin–orbit coupling, and its ions at that structure, its Hartree–Fock orbitals and its dipole in small fields, in PySCF (5 atoms): 139 s on 4 vCPUs (AMD EPYC).", "ωB97X-D3(BJ) single points of a neutral and its cation, with the neutral's Hartree–Fock orbitals and G0W0 levels, in PySCF (5 atoms): 18 s on 4 vCPUs (AMD EPYC)."]}